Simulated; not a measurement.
{"formula": "Sr2Rh2Sn3", "space_group": "C2/m", "property": "Bader charges", "method": {"name": "r²SCAN, with Bader's analysis of the density", "program": "our DFT code", "known_error": "In our tests on over 100 crystals, our DFT code's and VASP's mean charges of an element differed by 0.01 e in the median, and by about 0.3 e at most, in perchlorates, where our DFT code's match a calculation with all the electrons."}, "notes": ["A Bader charge is not an oxidation state: in a salt it's usually smaller, and in an alloy it also counts how the atoms share the space.", "Our own script averages the atoms' charges, and gives any maximum of the density on a bond between two like atoms of a non-metal or metalloid to those atoms.", "Electrons between the atoms, as in an electride, count as an atom's unless the density has a maximum there.", "The values leave out spin–orbit coupling."], "values": {"mean_charges_e": {"Sr": 1.34, "Rh": -1.09, "Sn": -0.17}, "mean_basin_volumes_Å3": {"Sr": 20.2, "Rh": 25.0, "Sn": 27.1}}, "structure": {"cell": {"a": 11.43, "b": 4.342, "c": 7.865, "beta": 118.38}, "sites": [["Sr", "4i", 0.3575, 0, 0.2244], ["Rh", "4i", 0.3751, 0, 0.7884], ["Sn", "2a", 0, 0, 0], ["Sn", "4i", 0.1421, 0, 0.4471]], "relaxed_in": "r²SCAN", "starting_structure": "a calculated one from the Alexandria database"}, "ground_state": {"method": "r²SCAN", "program": "our DFT code", "energy_above_hull_meV_per_atom": 69, "magnetic_order": "none"}, "run_times": {"this_property": ["Our DFT code, r²SCAN single point with Bader charges (7 atoms, 525 k-points): 12 s on 16 vCPUs (AMD EPYC)."]}}